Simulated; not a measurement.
{"formula": "Y3PdZn3Si2", "space_group": "P-62m", "property": "phonon-limited electrical resistivity", "method": {"name": "Harmonic phonons and their coupling to the electrons by linear response in r²SCAN, without spin–orbit coupling, and then the Boltzmann equation, whose result our own script scales to the converged plasma energy", "program": "dft", "known_error": "In our tests it gave 0.35 to 1.6 times the measured resistivities of 37 compounds, and typically 0.85 times."}, "notes": ["The mesh of phonons stands for a supercell 13 Å wide. The electrons' smearing of 0.4 eV, with which the phonons were calculated, can hide a weak charge-density wave. For the sums over the Fermi surface, the phonons and their coupling were interpolated onto a much denser mesh.", "The resistivity that is given without an axis is the inverse of the conductivity's mean over directions, the mean free path is a mean too, and the plasma energy a root mean square.", "Spin fluctuations are left out, and if they are strong here they would add to the resistivity.", "In our tests on 20 superconductors, λ in r²SCAN was typically 1.5 times the value inferred from experiment."], "caution": "Some of these results are doubtful; see the notes after them.", "values": {"resistivity_300K_microohm_cm": 66, "resistivity_by_axis_300K_microohm_cm": {"a": 75, "c": 54}, "resistivity_rise_300K_percent_per_K": 0.36, "resistivity_77K_microohm_cm": 11, "resistivity_of_8nm_wire_along_best_of_three_axes_300K_microohm_cm": 75, "current_weighted_mean_free_path_300K_nm": 4.3, "drude_lifetime_300K_fs": 9.1, "electronic_thermal_conductivity_by_wiedemann_franz_300K_W_per_m_K": 11, "plasma_energy_eV": 2.9, "plasma_energy_by_axis_eV": {"a": 2.6, "c": 3.4}, "root_mean_square_fermi_speed_1e6_m_per_s": 0.35, "states_of_both_spins_at_fermi_level_per_eV_per_atom": 0.48, "electron_phonon_coupling_lambda": 0.43, "transport_electron_phonon_coupling": 0.5, "phonon_energy_below_which_half_of_the_transport_coupling_lies_meV": 15, "phonon_energy_below_which_half_of_the_resistivity_at_77K_lies_meV": 13}, "structure": {"cell": {"a": 6.874, "c": 4.22}, "sites": [["Y", "3f", 0.4151, 0, 0], ["Pd", "1a", 0, 0, 0], ["Zn", "3g", 0.7587, 0, 0.5], ["Si", "2d", "1/3", "2/3", 0.5]], "relaxed_in": "r²SCAN", "starting_structure": "a guess, made by putting other elements into another crystal's structure, and relaxing or resizing it with learned potentials"}, "ground_state": {"method": "r²SCAN", "program": "dft", "energy_above_hull_meV_per_atom": 0, "magnetic_order": "none"}, "notes_on_the_results": {"notes": ["The density of states is averaged over much less than 0.1 eV, and a mean over that range differs from it.", "In μΩ cm, the resistivity is 1207 times the transport coupling, λ_tr, over the square of the plasma energy in eV, times 0.96 for how fully 300 K excites the phonons, and times 0.94 for the rest: the current favours the states that scatter least, and the bands change within kT of the Fermi level. The rise with temperature and the value at 77 K are by Ziman's formula, which at 77 K lay 10 to 80% above the full Boltzmann equation in our tests.", "The wire is a square one along c, the best of three directions at right angles, whose walls scatter every electron diffusely. Wires in other directions may differ: in our two tests on cubic metals, they gave up to 7% more in NiAl, and about twice as much in ReO₃.", "The mean free path isn't scaled to the converged plasma energy, and its convergence with the mesh for the Fermi surface wasn't checked. With an eighth of the points on the mesh for the Fermi surface, the resistivity comes out 1% lower, and changes by up to 2% along single directions, and the wire's differs by 1%. The full mesh's density of states is within 3% of the converged one. The phonons' own mesh wasn't refined. At q = (0, 0, 0.5) and q = (0.5, 0, 0.5) in the reciprocal axes of the cell that is given, where a distortion would double the primitive cell, the phonons are merely interpolated, so an instability there could be missed."]}, "run_times": {"this_property": ["r²SCAN single point, 2 runs (9 atoms): 9 s (96 k-points) and 20 s (588 k-points) on 4 vCPUs (Intel Xeon).", "r²SCAN relaxation (9 atoms, 324 k-points, 2 steps): 18 s on 4 vCPUs (Intel Xeon).", "r²SCAN DFPT electron–phonon coupling with its ground state, Boltzmann resistivity and Eliashberg equations (9 atoms, 324 k-points, 12-point q-mesh, 6,144-point fine k- and q-mesh): 6.6 min on 60 vCPUs (Intel Xeon).", "Together these used 6.7 vCPU-hours."]}}